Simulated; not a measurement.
{"formula": "SrP3", "space_group": "C2/m", "property": "Bader charges", "method": {"name": "r²SCAN, with Bader's analysis of the density", "program": "our DFT code", "known_error": "In our tests on over 100 crystals, our DFT code's and VASP's mean charges of an element differed by 0.01 e in the median, and by about 0.3 e at most, in perchlorates, where our DFT code's match a calculation with all the electrons."}, "notes": ["Sites are numbered by element in the order of the structure's list, and are given only where an element's atoms differ by 0.05 e or more.", "A Bader charge is not an oxidation state: in a salt it's usually smaller, and in an alloy it also counts how the atoms share the space.", "Our own script averages the atoms' charges, and gives any maximum of the density on a bond between two like atoms of a non-metal or metalloid to those atoms."], "structure": {"cell": {"a": 11.534, "b": 7.44, "c": 8.614, "beta": 103.79}, "sites": [["Sr", "4i", 0.0427, 0, 0.24], ["Sr", "4i", 0.2933, 0, 0.7236], ["P", "4i", 0.3277, 0, 0.3398], ["P", "4i", 0.4154, 0, 0.134], ["P", "8j", 0.0975, 0.2628, 0.5233], ["P", "8j", 0.1513, 0.2474, 0.9867]], "relaxed_in": "r²SCAN", "starting_structure": "a calculated one from the Materials Project"}, "values": {"mean_charges_e": {"Sr": 1.47, "P": -0.49}, "charges_of_unlike_sites_e": {"P1": -0.23, "P2": -0.17, "P3": -0.65, "P4": -0.62}, "mean_basin_volumes_Å3": {"Sr": 19.2, "P": 23.5}}, "ground_state": {"method": "r²SCAN", "program": "our DFT code", "energy_above_hull_meV_per_atom": 0, "magnetic_order": "none"}, "notes_on_the_results": {"notes": ["The remaining notes are on the crystal's structure and ground state.", "At its size, the gap in r²SCAN is typically 20 to 40% too narrow, by our tests, and can be under half the real one."]}, "run_times": {"this_property": ["Our DFT code, r²SCAN single point with Bader charges (16 atoms, 128 k-points): 8 s on 16 vCPUs (AMD EPYC)."]}}